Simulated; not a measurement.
{"formula": "LiYb2InGe2", "space_group": "Pnma", "property": "Bader charges", "method": {"name": "r²SCAN, with Bader's analysis of the density", "program": "our DFT code", "known_error": "In our tests on over 100 crystals, our DFT code's and VASP's mean charges of an element differed by 0.01 e in the median, and by about 0.3 e at most, in perchlorates, where our DFT code's match a calculation with all the electrons."}, "notes": ["Sites are numbered by element in the order of the structure's list, and are given only where an element's atoms differ by 0.05 e or more.", "A Bader charge is not an oxidation state: in a salt it's usually smaller, and in an alloy it also counts how the atoms share the space.", "Our own script averages the atoms' charges, and gives any maximum of the density on a bond between two like atoms of a non-metal or metalloid to those atoms.", "Electrons between the atoms, as in an electride, count as an atom's unless the density has a maximum there.", "The values leave out spin–orbit coupling.", "The remaining notes are on the crystal's structure and ground state.", "r²SCAN binds trivalent Yb too weakly, by about 0.6 eV for each Yb atom beyond its usual error, and divalent YbCl₂ by 0.4, in our tests against measurement. It also puts Yb's filled 4f levels too high, which narrows the gap of a compound of divalent Yb or closes it."], "caution": "The crystal's structure or ground state is in some doubt; see the notes after the results.", "values": {"mean_charges_e": {"Li": 0.85, "Yb": 1.31, "In": -0.13, "Ge": -1.66}, "charges_of_unlike_sites_e": {"Ge1": -1.7, "Ge2": -1.62}, "mean_basin_volumes_Å3": {"Li": 3.7, "Yb": 18.0, "In": 24.9, "Ge": 32.4}}, "structure": {"cell": {"a": 7.147, "b": 4.357, "c": 16.615}, "sites": [["Li", "4c", 0.008, 0.25, 0.0668], ["Yb", "4c", 0.0193, 0.25, 0.7808], ["Yb", "4c", 0.156, 0.25, 0.5629], ["In", "4c", 0.1509, 0.25, 0.3489], ["Ge", "4c", 0.2303, 0.25, 0.9386], ["Ge", "4c", 0.2656, 0.25, 0.1856]], "relaxed_in": "r²SCAN", "starting_structure": "a calculated one from the Materials Project"}, "ground_state": {"method": "r²SCAN", "program": "our DFT code", "energy_above_hull_meV_per_atom": 0, "magnetic_order": "none"}, "notes_on_the_results": {"notes": ["The remaining notes are on the crystal's structure and ground state.", "The ground state's bands, in r²SCAN, touch or overlap only slightly, and that functional can close a real gap.", "Spin–orbit coupling takes the ground state's density of states at the Fermi level from 0.16 to 1.61 per eV per atom. So large a change may come from a sharp peak, and is then unreliable."]}, "run_times": {"this_property": ["Our DFT code, r²SCAN single point with Bader charges (24 atoms, 160 k-points): 89 s on 16 vCPUs (Intel Xeon)."]}}